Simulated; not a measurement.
{"formula": "Hg2Cd2ZnTe5", "space_group": "I-4m2", "property": "lattice thermal conductivity", "of": {"temperature_K": 300}, "method": {"name": "the phonons' Boltzmann equation with three-phonon, four-phonon and isotope scattering, and wave-like tunnelling between branches, on forces from r²SCAN+rVV10", "program": "The DFT code, phono3py 4.13 and FourPhonon 1.3, with our own scripts for the force constants", "known_error": "In our test of r²SCAN near 300 K on 7 crystals with such strongly damped phonons, it was typically a factor of 1.4 from the measured value, and mostly too low."}, "notes": ["Hg and Cd are ordered here on sites with like surroundings, over which a real sample may mix them at random. The conductivity is the ordered model's. Scattering by disorder is left out, so the disordered alloy's may be several times lower, above all where it mixes unlike masses.", "The conductivity is a mean over directions, for the perfect lattice as it is at 0 K, whether or not that survives to this temperature.", "The force constants were fitted to the forces in 128 randomly displaced supercells, with Born charges found by perturbation theory with r²SCAN.", "The strongest bonds set the cubic forces' share, which says little of a loosely held atom.", "The carriers' medians are weighted by the heat that each mode carries, and that of the free path needn't be the product of the other two. These medians follow whichever modes still carry the heat, so more scattering can raise them.", "Branches are counted from the lowest at each wavevector.", "The phonons' mesh has 1,014 wavevectors, and a listed mode's share of the heat is that of all its equivalent wavevectors together. The modes nearest Γ also stand for the longer waves that the mesh misses, so their shares, and those of the lowest frequencies, depend on the mesh. The four-phonon rates are sampled at random, so the lifetime and share of a mode that is scattered mostly that way can be far off.", "Tunnelling between branches is in the conductivity, and is left out of the shares of the heat and of the medians.", "The grains' walls are taken to scatter every phonon. The values by axis within one grain have the bulk crystal's tunnelling.", "An element's sites are numbered in the order in which the structure lists them.", "Wavevectors q are in the reciprocal axes of the conventional cell.", "The values leave out spin–orbit coupling.", "The remaining notes are on the crystal's structure and ground state.", "The ground state's two gaps alone don't show whether spin–orbit coupling has inverted the bands.", "With spin–orbit coupling a gap in r²SCAN+rVV10 is usually too narrow, unless the bands are inverted, so it needn't be nearer the real one than the gap without."], "caution": "Some of these results are doubtful; see the notes after them.", "values": {"conductivity_W_per_m_K": 0.71, "conductivity_by_axis_W_per_m_K": {"a": 0.82, "b": 0.82, "c": 0.5}, "isotopically_pure_conductivity_W_per_m_K": 0.72, "conductivity_in_100_nm_grains_W_per_m_K": 0.61, "conductivity_by_axis_within_one_100_nm_grain_W_per_m_K": {"a": 0.74, "b": 0.74, "c": 0.35}, "frequency_below_which_heat_is_carried_in_100_nm_grains_cm-1": {"50%": 47, "90%": 83}, "percent_of_heat_by_the_lowest_three_branches_in_100_nm_grains": 16, "lattice_thermal_diffusivity_mm2_per_s": 0.58, "isochoric_heat_capacity_MJ_per_m3_K": 1.22, "heat_carriers": {"median_free_path_nm": 7.3, "median_speed_km_per_s": 1.2, "median_lifetime_ps": 6.5, "percent_of_heat_capacity_that_carries_half_the_heat": 3.2}, "frequency_below_which_heat_is_carried_cm-1": {"50%": 43, "90%": 80}, "percent_of_heat_by_frequency_cm-1": {"0 to 20": 24, "20 to 40": 23, "40 to 60": 27, "60 to 80": 16, "80 to 100": 5, "100 to 120": 2, "over 120": 3}, "percent_of_heat_by_branch": {"1": 15, "2": 7, "3": 2, "4": 1, "5": 5, "6": 5, "7 to 30": 64}, "modes_that_carry_the_most_heat": [{"branch": 1, "at": "q = (1/13, 0, 1/3)", "equivalent_wavevectors": 8, "frequency_cm-1": 8, "speed_km_per_s": 1.2, "lifetime_ps": 83, "percent_of_heat": 3.6}, {"branch": 1, "at": "q = (0, 0, 1/3)", "equivalent_wavevectors": 2, "frequency_cm-1": 6, "speed_km_per_s": 1.7, "lifetime_ps": 270, "percent_of_heat": 3.2}, {"branch": 2, "at": "q = (0, 0, 1/3)", "equivalent_wavevectors": 2, "frequency_cm-1": 6, "speed_km_per_s": 1.7, "lifetime_ps": 270, "percent_of_heat": 3.2}, {"branch": 1, "at": "q = (1/13, 0, 0)", "equivalent_wavevectors": 4, "frequency_cm-1": 6, "speed_km_per_s": 1.1, "lifetime_ps": 130, "percent_of_heat": 2.6}, {"branch": 7, "at": "q = (1/13, 1/13, 1/3)", "equivalent_wavevectors": 8, "frequency_cm-1": 28, "speed_km_per_s": 2.2, "lifetime_ps": 14, "percent_of_heat": 1.6}, {"branch": 9, "at": "q = (2/13, 1/13, 2/3)", "equivalent_wavevectors": 16, "frequency_cm-1": 45, "speed_km_per_s": 2.5, "lifetime_ps": 5.1, "percent_of_heat": 1.1}, {"branch": 1, "at": "q = (1/13, 0, 2/3)", "equivalent_wavevectors": 8, "frequency_cm-1": 12, "speed_km_per_s": 1.4, "lifetime_ps": 24, "percent_of_heat": 0.9}, {"branch": 1, "at": "q = (1/13, 1/13, 1/3)", "equivalent_wavevectors": 8, "frequency_cm-1": 11, "speed_km_per_s": 1.3, "lifetime_ps": 22, "percent_of_heat": 0.9}], "heat_capacity_weighted_anharmonic_linewidth_percent_of_frequency": 5.4, "that_linewidth_without_four_phonon_scattering_percent": 2.6, "cubic_forces_at_classical_thermal_displacements_percent_of_harmonic": 25, "four_phonon_percent_of_heat_carrying_phonons_scattering": 37, "tunnelling_percent_of_conductivity": 14}, "structure": {"cell": {"a": 4.536, "c": 32.356}, "sites": [["Hg", "4e", 0, 0, 0.1985], ["Cd", "4e", 0, 0, 0.4046], ["Zn", "2a", 0, 0, 0], ["Te", "2c", 0, 0.5, 0.25], ["Te", "4f", 0, 0.5, 0.0438], ["Te", "4f", 0, 0.5, 0.6467]], "relaxed_in": "r²SCAN+rVV10", "starting_structure": "a calculated one, made by putting other elements into a structure from the Materials Project or the Crystallography Open Database and relaxing it with the learned potential PET-OMat"}, "ground_state": {"method": "r²SCAN+rVV10", "program": "dft", "energy_above_hull_meV_per_atom": 11, "magnetic_order": "none"}, "notes_on_the_results": {"notes": ["The conductivity would be 117% higher without four-phonon scattering, and 1% lower in the relaxation-time approximation. The rise without four-phonon scattering is more than those collisions' share suggests, partly since it rests on modes with little other scattering, which are sampled coarsely.", "Our own correction for the longest sound waves, which phono3py's mesh samples poorly, gives 4% of the conductivity.", "Tunnelling isn't calculated again for the mean values without four-phonon scattering, with one isotope of each element and in grains, but is held at 0.10 W/(m K).", "By the fitted force constants, the lowest optical mode at Γ is 14 cm⁻¹, moving the atoms mostly perpendicular to c, with 75% of its kinetic energy on Hg and 23% on Te (13% on Te1); and the lowest mode of the waves that double the cell, at q = (1/2, 1/2, 0), is 13 cm⁻¹, with 76% of its kinetic energy on Hg and 23% on Te (11% on Te3 and 11% on Te1). Under 40 cm⁻¹ the fit can be off by tens of cm⁻¹, and can hide a weak instability.", "At 300 K its phonons are strongly damped. Heat then also shifts their frequencies, which is left out, and can change the value by a third or more.", "The fitted force constants give no imaginary phonon.", "Its harmonic spectrum, by frozen waves, leaves it unsettled whether any mode is imaginary.", "The remaining notes are on the crystal's structure and ground state.", "In r²SCAN+rVV10, a gap as narrow as this crystal's is often half the real one, or less."]}, "run_times": {"this_property": ["Drawing of randomly displaced supercells: 1 s on 4 vCPUs (AMD EPYC).", "r²SCAN+rVV10 single point, 132 runs: from 22 s (30 atoms, 24 k-points) to 2.8 min (50 atoms, 48 k-points) on 16 vCPUs (AMD EPYC), summing to 1.8 h.", "r²SCAN DFPT permittivity and Born charges with their ground state (10 atoms, 128 k-points, further k-points of its own for the field's response): 52 s on 16 vCPUs (AMD EPYC).", "phono3py and FourPhonon, phonon Boltzmann transport with three-phonon scattering and randomly sampled four-phonon processes, after a fit of force constants to given forces (10 atoms, 1,014 three-phonon q-points): 6.0 min on 16 vCPUs (AMD EPYC).", "Together these used 31 vCPU-hours."]}}